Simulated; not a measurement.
{"formula": "HgGeSe", "space_group": "Pmn2_1", "property": "infrared spectrum", "method": {"name": "r²SCAN+rVV10, from the harmonic vibrations at Γ and the Born charges, with the response to a field in r²SCAN", "program": "dft", "known_error": "In our tests of r²SCAN on 200 measured infrared and Raman lines of 41 crystals, half of the frequencies were within 1.6% and nine in ten within 7%, soft ones worst, but no intensity was compared with a measurement."}, "notes": ["By symmetry, the optical modes are 3A2, seen in Raman spectra alone; and 5A1 + 2B1 + 5B2, seen in both Raman and infrared spectra.", "Only a few kinds of bond are examined in naming a mode's motion, so it may also stretch others.", "The lines are at their harmonic, transverse frequencies. Stability away from Γ wasn't calculated. Intensities are areas, averaged over directions and for a mole of the formula as it's written. A relative one has the largest as 100, and is null where symmetry forbids the line. Brackets give the direction of the field that is absorbed. Only the main shares of the kinetic energy are given.", "The values leave out spin–orbit coupling."], "caution": "Some of these results are doubtful; see the notes after them.", "values": {"infrared_active_lines": 12, "strongest_line_cm-1": 158, "its_intensity_km_per_mol": 268, "total_intensity_km_per_mol": 595, "highest_polar_longitudinal_frequency_cm-1": 236, "lines": [{"frequency_cm-1": 15, "symmetry": "A1 (∥ c)", "relative_intensity": 0, "raman_active": true, "kinetic_energy": "Hg 44%, Se 31%, Ge 25%"}, {"frequency_cm-1": 28, "symmetry": "A2", "relative_intensity": null, "raman_active": true, "kinetic_energy": "Hg 98%"}, {"frequency_cm-1": 33, "symmetry": "B1 (∥ a)", "relative_intensity": 0, "raman_active": true, "kinetic_energy": "Hg 43%, Ge 29%, Se 28%"}, {"frequency_cm-1": 36, "symmetry": "A1 (∥ c)", "relative_intensity": 0, "raman_active": true, "kinetic_energy": "Hg 90%"}, {"frequency_cm-1": 40, "symmetry": "B2 (∥ b)", "relative_intensity": 0, "raman_active": true, "kinetic_energy": "Hg 100%"}, {"frequency_cm-1": 57, "symmetry": "A2", "relative_intensity": null, "raman_active": true, "kinetic_energy": "Ge 50%, Se 48%"}, {"frequency_cm-1": 62, "symmetry": "B2 (∥ b)", "relative_intensity": 0, "raman_active": true, "kinetic_energy": "Hg 43%, Se 30%, Ge 27%"}, {"frequency_cm-1": 71, "symmetry": "A1 (∥ c)", "relative_intensity": 0, "raman_active": true, "kinetic_energy": "Se 49%, Ge 42%"}, {"frequency_cm-1": 115, "symmetry": "B2 (∥ b)", "relative_intensity": 0, "raman_active": true, "kinetic_energy": "Ge 70%, Se 30%"}, {"frequency_cm-1": 158, "symmetry": "A1 (∥ c)", "relative_intensity": 100, "raman_active": true, "kinetic_energy": "Ge 51%, Se 49%", "motion": "stretches Ge–Se"}, {"frequency_cm-1": 162, "symmetry": "A2", "relative_intensity": null, "raman_active": true, "kinetic_energy": "Se 51%, Ge 49%", "motion": "stretches Ge–Se"}, {"frequency_cm-1": 171, "symmetry": "B1 (∥ a)", "relative_intensity": 61, "raman_active": true, "kinetic_energy": "Se 50%, Ge 50%", "motion": "stretches Ge–Se"}, {"frequency_cm-1": 185, "symmetry": "B2 (∥ b)", "relative_intensity": 2, "raman_active": true, "kinetic_energy": "Se 71%, Ge 29%", "motion": "stretches Ge–Se"}, {"frequency_cm-1": 221, "symmetry": "A1 (∥ c)", "relative_intensity": 9, "raman_active": true, "kinetic_energy": "Ge 55%, Se 45%", "motion": "stretches Ge–Se"}, {"frequency_cm-1": 223, "symmetry": "B2 (∥ b)", "relative_intensity": 50, "raman_active": true, "kinetic_energy": "Ge 52%, Se 47%", "motion": "stretches Ge–Se"}]}, "structure": {"cell": {"a": 3.644, "b": 7.457, "c": 5.806}, "sites": [["Hg", "2a", 0, 0.0284, 0], ["Ge", "2a", 0, 0.6318, 0.353], ["Se", "2a", 0, 0.6026, 0.7954]], "relaxed_in": "r²SCAN+rVV10", "starting_structure": "a calculated one from the Alexandria database"}, "ground_state": {"method": "r²SCAN+rVV10", "program": "dft", "energy_above_hull_meV_per_atom": 83, "magnetic_order": "none"}, "notes_on_the_results": {"notes": ["The Born charges, as means over directions and each element's atoms, are 0.18 for Hg, 2.58 for Ge and −2.76 for Se. A line's dipole needn't follow from the mean Born charges, since their principal values run from 2.07 to 3.15 for Ge and from −3.94 to −1.85 for Se.", "The lowest vibration at Γ, at 15 cm⁻¹, is too near zero to tell whether the crystal would distort.", "The stiffness against its softest strain is too small, or too uncertain, to tell whether the structure is mechanically stable.", "The remaining notes are on the crystal's structure and ground state.", "The crystal's relaxation moved far from the starting structure.", "Another structure of this formula, one from Alexandria in space group P2_1/m, lies 12 meV per atom below the crystal.", "In r²SCAN+rVV10, a gap as narrow as this crystal's is often half the real one, or less."]}, "run_times": {"this_property": ["r²SCAN+rVV10 finite-difference Γ-point phonons with their ground state (6 atoms, 144 k-points): 53 s on 16 vCPUs (AMD EPYC).", "r²SCAN DFPT permittivity and Born charges with their ground state (6 atoms, 144 k-points, 576-point k-mesh for the density and further k-points of its own for the field's response): 54 s on 16 vCPUs (AMD EPYC).", "Together these used 29 vCPU-minutes."]}}